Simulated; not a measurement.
{"formula": "Sr6MgW4O18", "space_group": "P1", "property": "electric field gradients and quadrupole couplings", "method": {"name": "r²SCAN+U (U = 3 eV on W)", "program": "dft", "known_error": "In our tests on 74 crystals, none a known magnet or with a U, 83 quadrupole couplings lay typically 10% from the measured ones, but small ones can be far off, and in four salts with nearly degenerate d orbitals Fe's Mössbauer splittings were mostly 1.6 to 3 times too large."}, "notes": ["The gradients are for atoms at rest. Vzz is the tensor's principal value of largest size. A coupling is the size of eQVzz/h, for the isotope's tabulated quadrupole moment Q (Stone, IAEA, INDC(NDS)-0833, 2021). A site's number counts its element's sites in the structure's order.", "Spin–orbit coupling is left out, which can move the gradients at and beside W. In our tests it moved some heavy elements' by next to nothing, and Bi's in Bi₂Se₃ by over half.", "We haven't compared a gradient at W1, W2, W3 and W4 with measurement, so the known error doesn't cover it.", "The remaining notes are on the crystal's structure and ground state.", "A U works against bonds between atoms of Mo or W, and favours moments in their place. There are such bonds in this crystal, whose energy above the hull may therefore be much too high, unless the competing phases have them too.", "In our tests on oxides, the gap in r²SCAN with a U missed measured ones by 0.5 eV on average, and was about as often too wide as too narrow.", "With spin–orbit coupling a gap in r²SCAN+U is usually too narrow, so it needn't be nearer the real one than the gap without."], "caution": "Some of these results are doubtful; see the notes after them.", "structure": {"cell": {"a": 6.977, "b": 6.936, "c": 8.884, "alpha": 78.72, "beta": 80.02, "gamma": 86.72}, "sites": [["Sr", "1a", 0, 0, 0], ["Sr", "1a", 0.0637, 0.8997, 0.4338], ["Sr", "1a", 0.2715, 0.4899, 0.2417], ["Sr", "1a", 0.4422, 0.1686, 0.6821], ["Sr", "1a", 0.5749, 0.6673, 0.5469], ["Sr", "1a", 0.6758, 0.4129, 0.9401], ["Mg", "1a", 0.7871, 0.553, 0.2281], ["W", "1a", 0.1397, 0.6142, 0.8136], ["W", "1a", 0.5127, 0.9273, 0.1339], ["W", "1a", 0.6306, 0.1252, 0.3152], ["W", "1a", 0.9932, 0.4019, 0.5971], ["O", "1a", 0.0196, 0.6027, 0.0147], ["O", "1a", 0.0611, 0.3166, 0.808], ["O", "1a", 0.1238, 0.2088, 0.5154], ["O", "1a", 0.2197, 0.5712, 0.5735], ["O", "1a", 0.2153, 0.8664, 0.7653], ["O", "1a", 0.2429, 0.8728, 0.1545], ["O", "1a", 0.3804, 0.4973, 0.823], ["O", "1a", 0.6301, 1.0399, 0.9394], ["O", "1a", 0.438, 0.2163, 0.1594], ["O", "1a", 0.4232, 0.922, 0.3783], ["O", "1a", 0.5486, 0.3649, 0.3948], ["O", "1a", 0.5684, 0.6496, 0.1118], ["O", "1a", 0.7607, 0.8628, 0.2313], ["O", "1a", 0.7035, 0.0063, 0.5095], ["O", "1a", 0.7418, 0.3422, 0.6678], ["O", "1a", 0.8421, 0.2534, 0.1813], ["O", "1a", 0.9363, 0.557, 0.4088], ["O", "1a", 0.9056, 0.6513, 0.7209]], "relaxed_in": "r²SCAN+U (U = 3 eV on W)", "starting_structure": "a calculated one from the Materials Project"}, "values": {"sites": {"Sr1": {"Vzz_1e21_V_per_m2": 7.25, "asymmetry": 0.85, "isotope": "87Sr", "quadrupole_coupling_size_MHz": 53.5, "highest_NQR_line_MHz": 8.37}, "Sr2": {"Vzz_1e21_V_per_m2": 8.68, "asymmetry": 0.61, "isotope": "87Sr", "quadrupole_coupling_size_MHz": 64.0, "highest_NQR_line_MHz": 10.3}, "Sr3": {"Vzz_1e21_V_per_m2": 10.0, "asymmetry": 0.96, "isotope": "87Sr", "quadrupole_coupling_size_MHz": 74.0, "highest_NQR_line_MHz": 11.4}, "Sr4": {"Vzz_1e21_V_per_m2": -6.49, "asymmetry": 0.47, "isotope": "87Sr", "quadrupole_coupling_size_MHz": 47.8, "highest_NQR_line_MHz": 7.83}, "Sr5": {"Vzz_1e21_V_per_m2": 10.5, "asymmetry": 0.72, "isotope": "87Sr", "quadrupole_coupling_size_MHz": 77.8, "highest_NQR_line_MHz": 12.4}, "Sr6": {"Vzz_1e21_V_per_m2": -5.55, "asymmetry": 0.38, "isotope": "87Sr", "quadrupole_coupling_size_MHz": 40.9, "highest_NQR_line_MHz": 6.74}, "Mg": {"Vzz_1e21_V_per_m2": -2.07, "asymmetry": 0.88, "Vzz_axis": "towards a neighbouring O", "isotope": "25Mg", "quadrupole_coupling_size_MHz": 9.95, "highest_NQR_line_MHz": 2.68}, "W1": {"Vzz_1e21_V_per_m2": -27.3, "asymmetry": 0.28}, "W2": {"Vzz_1e21_V_per_m2": 25.0, "asymmetry": 0.58}, "W3": {"Vzz_1e21_V_per_m2": 29.7, "asymmetry": 0.47}, "W4": {"Vzz_1e21_V_per_m2": -26.4, "asymmetry": 0.96}, "O1": {"Vzz_1e21_V_per_m2": 1.47, "asymmetry": 0.15, "isotope": "17O", "quadrupole_coupling_size_MHz": 0.912, "highest_NQR_line_MHz": 0.272}, "O2": {"Vzz_1e21_V_per_m2": -3.48, "asymmetry": 0.35, "isotope": "17O", "quadrupole_coupling_size_MHz": 2.15, "highest_NQR_line_MHz": 0.631}, "O3": {"Vzz_1e21_V_per_m2": 1.36, "asymmetry": 0.5, "isotope": "17O", "quadrupole_coupling_size_MHz": 0.843, "highest_NQR_line_MHz": 0.242}, "O4": {"Vzz_1e21_V_per_m2": -4.71, "asymmetry": 0.06, "isotope": "17O", "quadrupole_coupling_size_MHz": 2.91, "highest_NQR_line_MHz": 0.874}, "O5": {"Vzz_1e21_V_per_m2": 1.68, "asymmetry": 0.73, "isotope": "17O", "quadrupole_coupling_size_MHz": 1.04, "highest_NQR_line_MHz": 0.288}, "O6": {"Vzz_1e21_V_per_m2": -3.68, "asymmetry": 0.74, "isotope": "17O", "quadrupole_coupling_size_MHz": 2.28, "highest_NQR_line_MHz": 0.629}, "O7": {"Vzz_1e21_V_per_m2": -2.49, "asymmetry": 0.94, "isotope": "17O", "quadrupole_coupling_size_MHz": 1.54, "highest_NQR_line_MHz": 0.412}, "O8": {"Vzz_1e21_V_per_m2": 2.59, "asymmetry": 0.98, "isotope": "17O", "quadrupole_coupling_size_MHz": 1.6, "highest_NQR_line_MHz": 0.425}, "O9": {"Vzz_1e21_V_per_m2": -4.73, "asymmetry": 0.6, "isotope": "17O", "quadrupole_coupling_size_MHz": 2.93, "highest_NQR_line_MHz": 0.828}, "O10": {"Vzz_1e21_V_per_m2": -5.7, "asymmetry": 0.4, "isotope": "17O", "quadrupole_coupling_size_MHz": 3.53, "highest_NQR_line_MHz": 1.03}, "O11": {"Vzz_1e21_V_per_m2": -5.81, "asymmetry": 0.38, "isotope": "17O", "quadrupole_coupling_size_MHz": 3.6, "highest_NQR_line_MHz": 1.05}, "O12": {"Vzz_1e21_V_per_m2": -3.79, "asymmetry": 0.8, "isotope": "17O", "quadrupole_coupling_size_MHz": 2.34, "highest_NQR_line_MHz": 0.64}, "O13": {"Vzz_1e21_V_per_m2": -4.25, "asymmetry": 0.4, "isotope": "17O", "quadrupole_coupling_size_MHz": 2.63, "highest_NQR_line_MHz": 0.766}, "O14": {"Vzz_1e21_V_per_m2": -4.16, "asymmetry": 0.33, "isotope": "17O", "quadrupole_coupling_size_MHz": 2.58, "highest_NQR_line_MHz": 0.757}, "O15": {"Vzz_1e21_V_per_m2": -2.3, "asymmetry": 0.54, "isotope": "17O", "quadrupole_coupling_size_MHz": 1.43, "highest_NQR_line_MHz": 0.407}, "O16": {"Vzz_1e21_V_per_m2": -2.37, "asymmetry": 0.38, "isotope": "17O", "quadrupole_coupling_size_MHz": 1.47, "highest_NQR_line_MHz": 0.428}, "O17": {"Vzz_1e21_V_per_m2": 3.32, "asymmetry": 0.57, "isotope": "17O", "quadrupole_coupling_size_MHz": 2.06, "highest_NQR_line_MHz": 0.584}, "O18": {"Vzz_1e21_V_per_m2": -3.54, "asymmetry": 0.81, "isotope": "17O", "quadrupole_coupling_size_MHz": 2.19, "highest_NQR_line_MHz": 0.597}}}, "ground_state": {"method": "r²SCAN+U", "program": "dft", "energy_above_hull_meV_per_atom": 126, "magnetic_order": "none"}, "notes_on_the_results": {"notes": ["Where the asymmetry is near 1, Vzz's sign and axis say little.", "The remaining notes are on the crystal's structure and ground state.", "The crystal's relaxation moved far from the starting structure.", "Started from a learned potential's guess instead, DFT relaxes the crystal into another form, with space group P1 and 14.52 Å³ per atom, which is 7 meV per atom lower.", "Another structure of this formula, one from the Materials Project in space group P1 too but with its atoms arranged differently, lies 15 meV per atom below the crystal.", "The lowest calculated mixture of competing phases rests on the fitted energy of W, with which that metal's compounds are usually off by 0.1 eV for each of its atoms, and seldom by over 0.3. Alloys and other metal-rich compounds of W are left out in r²SCAN+U, and one of them might lower the mixture."]}, "run_times": {"this_property": ["r²SCAN+U single point with electric field gradients (29 atoms, 120 k-points): 66 s on 16 vCPUs (Intel Xeon)."]}}